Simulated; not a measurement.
{"formula": "Ni14RhCu", "space_group": "Amm2", "property": "magnetocrystalline anisotropy and orbital moments", "method": {"name": "r²SCAN with spin–orbit coupling, in the projected form, by second variation, summed by tetrahedra, without the spins' canting", "program": "dft", "known_error": "On 20 ferromagnetic metals in our tests, given their measured structures and orders, it had the measured easy direction for 16 and the anisotropy constant within a factor of two for 10, but another order can reverse its sign. r²SCAN has no unique form for spins that can tilt. On 60 random magnets with small cells, in the DFT code but with smearing, older PAW data and coarser k-meshes, the spin–orbit part in its multicollinear form, which we trust less, differed from the projected form's by a median of 21%, and had the other sign for 6."}, "notes": ["The anisotropy is for 0 K, and includes the dipolar energy. We haven't tested the orbital moments against measurements.", "An element's sites are numbered as they come in the structure.", "The remaining notes are on the crystal's structure and ground state.", "r²SCAN can give a metal moments that are too large, or that the real one lacks, and can choose the wrong order."], "caution": "Some of these results are doubtful; see the notes after them.", "structure": {"cell": {"a": 8.123, "b": 4.965, "c": 8.616}, "sites": [["Ni", "2a", 0, 0, 0], ["Ni", "2a", 0, 0, 0.5005], ["Ni", "4c", 0.2472, 0, 0.1651], ["Ni", "4c", 0.2484, 0, 0.666], ["Ni", "4d", 0, 0.2505, 0.7492], ["Ni", "4e", 0.5, 0.2483, 0.082], ["Ni", "8f", 0.2454, 0.2485, 0.9172], ["Rh", "2b", 0.5, 0, 0.3323], ["Cu", "2b", 0.5, 0, 0.8325]], "relaxed_in": "r²SCAN", "starting_structure": "a calculated one from the Alexandria database"}, "values": {"anisotropy_constant_MJ_per_m3": 0.026, "anisotropy_energy_meV_per_magnetic_atom": 0.0018, "easy_axis": "b", "hard_axis": "a", "direction_is_clear_of_the_k_point_error": false, "spin_magnetisation_T": 0.74, "orbital_moments_μB": {"spins along b": {"Ni1": 0.047, "Ni2": 0.055, "Ni3": 0.053, "Ni4": 0.057, "Ni5": 0.048, "Ni6": 0.047, "Ni7": 0.054, "Rh": 0.037, "Cu": 0.004}, "spins along c": {"Ni1": 0.044, "Ni2": 0.058, "Ni3": 0.057, "Ni4": 0.056, "Ni5": 0.048, "Ni6": 0.05, "Ni7": 0.053, "Rh": 0.045, "Cu": 0.004}}}, "ground_state": {"method": "r²SCAN", "program": "dft", "energy_above_hull_meV_per_atom": 35, "magnetic_order": "ferromagnetic"}, "notes_on_the_results": {"notes": ["Spin–orbit coupling is added to the collinear state by second variation. In r²SCAN the spin moments within atomic spheres are Ni1 0.77, Ni2 0.83, Ni3 0.83, Ni4 0.88, Ni5 0.82, Ni6 0.71, Ni7 0.80, Rh 0.64, Cu 0.05 μB. The magnetic atoms are taken to be those of Ni1, Ni2, Ni3, Ni4, Ni5, Ni6, Ni7 and Rh.", "The easiest direction comes out as b. Spins along c cost 0.0018 meV per magnetic atom more, and along a, the hardest, 0.0159. The barrier between the first two is K = 0.026 MJ/m³, to within about 0.047 from the k-points and how they are summed. K is too near its error, so which direction is easier isn't settled.", "In meV per magnetic atom, the energy along c less that along b is made of +0.0050 from spin–orbit coupling in second variation with smearing, −0.0032 from removing the smearing and +0.0001 from the dipolar fields between the atoms (without a sample's shape). Half the change in each element's spin–orbit energy is Ni +0.0013, Rh +0.0048, Cu −0.0008. That splits what two elements cause together equally between them, and would add up to the first part if second order were exact. The shares leave out what removing the smearing adds, so they are at best a rough guide to which element causes the anisotropy.", "Orbital moments are means over a site's atoms, projected on orthogonalised (Löwdin) atomic orbitals, in second variation, and positive where parallel to the atom's spin.", "The anisotropy field 2|K|/M would be 0.087 T and the hardness 0.24, but no field, magnetic hardness or energy product is given as a value, since K's sign isn't settled.", "The dipolar part is summed over the spin density of the run without spin–orbit coupling. It leaves out each atom's field on itself, taking an atom to be all the points that lie nearest to it.", "In its projected form, r²SCAN sees the spin density only along the direction that is being tested, so a tilt of the spins away from that direction has no exchange field. Symmetry lets the spins cant when they lie along some of these directions. The projected form leaves out the energy of that canting, which can exceed the whole anisotropy, and reverse its sign.", "The finest k-mesh has 6,912 points. The directions' energies are summed on it by tetrahedra, which have no smearing but converge more slowly with the k-mesh. The density, the spin and orbital moments and the elements' shares have a Gaussian smearing of 0.1 eV. The PAW data and the cutoff, of 528 eV, are the defaults of the DFT code."]}, "run_times": {"this_property": ["r²SCAN single point (16 atoms, 256 k-points, spin-polarised): 74 s on 8 vCPUs (Intel Xeon).", "NumPy and SciPy, dipolar sum over the spin density: 6 s on 8 vCPUs (Intel Xeon).", "r²SCAN single point with force-theorem magnetic anisotropy, continued from the converged state, 2 runs (16 atoms, 256 k-points, spin-polarised): 11 min (2,048-point k-mesh for the non-self-consistent bands) and 29 min (6,912-point k-mesh for the non-self-consistent bands) on 8 vCPUs (Intel Xeon).", "Together these used 5.4 vCPU-hours."]}}